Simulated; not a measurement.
{"material": "A monolayer of PbSnSSe (Sn and Se above, Pb and S below), of SnS's type", "series": ["Monolayers of SnS's type, with X and Se above, Pb and S below: the element X changes", "Monolayers of SnS's type, with Sn and X above, Pb and S below: the element X changes", "Monolayers of SnS's type, with Sn and Se above, Pb and X below: the element X changes"], "method": "Plane-wave PAW DFT in VASP, with static nuclei and a dipole correction, for a free-standing layer. It's relaxed in r²SCAN+rVV10 at 500 eV and 10×10 k-points, and everything is relaxed again in each of r²SCAN, PBEsol and LDA. The polar form's lattice is relaxed. HSE06 gives single points on the r²SCAN+rVV10 structures, at 350 eV and 8×8 k-points. Levels are generalised Kohn–Sham ones, on the mesh and the lines of symmetry, or for HSE06 on its mesh and at the main method's edges and valleys. Spin–orbit coupling is left out unless it's named, and starts with spin were tried in r²SCAN+rVV10. The layer's type of structure is assumed, and it may never have been made in that form. The polar form is tested by shaking it and relaxing it again without symmetry, in one cell. A reversal is the same in every cell, on the polar form's lattice. Its path is a climbing-image elastic band without symmetry, by way of the lowest of several forms that lie midway between the polarities. Any other of those that lies under that band's top gets a band too, and the lowest top, to within 1%, is the barrier. It's tested for a lower way beside it, by its curvatures or, if it's a midway form, by a shake. HSE06's barrier is only the highest of its energies at the summits and wells of r²SCAN+rVV10's path, and not its own saddle's. Real layers switch by nuclei and moving walls, so the barrier gives no coercive field or Curie temperature. The FFT grids are set by hand, so that compared runs share them, and VASP warns wherever one is under its accurate size.", "definitions": "The layer has two puckered planes, in a rectangular cell of 4 atoms. Its polar shift is the metals' along x (armchair), against the chalcogens that they face across the layer. The polarisation is the dipole per area, from Berry phases on the straight way from no shift, and the effective charge is a metal's share of that dipole over the shift. The potential's step is the electrostatic potential in the vacuum above less that below, and so is positive where the dipole points up. An electron's vacuum level is that much higher below than above. The barrier is the top of the path over the polar form, with that form's lattice held. A free lattice could instead turn its polar axis by way of the form with the shift along the diagonal, which lies far lower.", "known_errors": ["Against measurements, r²SCAN+rVV10's mean absolute error, as a share of their mean, is 0.4% for lattice constants (16 values; 8% in changes between like cases, with 15 of 16 the right way; mark met); 21% for polar displacements in the types of NbOI₂ and CuInP₂S₆ (8 values, mostly too low; 33% in changes between like cases, with 5 of 5 the right way; mark missed); 5% for the metals' pairing in NbOI₂'s type (3 values, mostly too high; 16% in changes between like cases, with 3 of 3 the right way; mark met); and it's right on whether one cell is polar, antipolar or centred for 17 of 17 compounds (mark met). The marks are our own, and were set beforehand. Nearly all those measurements are of bulk crystals, and some at room temperature. They don't include the lattices of SnS, SnSe, GeS or GeSe, on which the methods differ far more.", "Polarisations and barriers weren't checked against measurements. In an early sample of these monolayers, r²SCAN+rVV10's barriers differ from the RPA's by 4.6% (4 cases, mostly above, and 8% at worst). A barrier depends steeply on the lattice. Repeats with other shakes and four times the search found no lower form, and moved the relaxed barriers by up to 0.2 meV a cell in SnS, GeSe and In₂Se₃, and 2.5 meV (0.9%) in CuInP₂S₆.", "In an early sample, Quantum ESPRESSO differs from VASP by 0.1% (2 cases, mostly below, and 0.8% at worst) in the polarisation, and 3.0% (2 cases, and 47% at worst) in the barrier. Each such percentage is the sum of the differences' sizes over the sum of the values'. A later case can differ by more than the sample's worst.", "Band edges and gaps weren't checked against measurements. These methods' gaps, HSE06's included, are usually under a free layer's quasiparticle gap.", "That coupling would move an edge on those atoms by tenths of an eV, and usually narrow the gap."], "doubts": ["Some of these results are doubtful; see the notes after them."], "verdict": {"r²SCAN+rVV10": "The polar form is a local minimum.", "r²SCAN": "The polar form is a local minimum.", "PBEsol": "It has no polar well of 0.1 meV a cell or more.", "LDA": "It has no polar well of 0.1 meV a cell or more.", "methods_agree_on_whether_it_has_a_stable_polar_form": "no"}, "form_relaxed_from_a_polar_start": {"r²SCAN+rVV10": {"lattice_A": [4.283, 4.217], "thickness_A": 2.85, "polar_shift_A": 0.185}, "r²SCAN": {"lattice_A": [4.357, 4.22], "thickness_A": 2.85, "polar_shift_A": 0.265}, "PBEsol": {"lattice_A": [4.204, 4.204], "thickness_A": 2.76, "polar_shift_A": 0.0}, "LDA": {"lattice_A": [4.163, 4.164], "thickness_A": 2.74, "polar_shift_A": -0.002}, "r²SCAN+rVV10_bonds_A": ["Pb: 1 Se at 2.75, 2 S at 2.89, 2 S at 3.15", "Sn: 1 S at 2.58, 2 Se at 2.88, 2 Se at 3.14"], "polarisation_pC_per_m": {"r²SCAN+rVV10": 159.0, "r²SCAN": 214.0, "HSE06": 157.0}, "effective_charge_e": {"r²SCAN+rVV10": 4.8, "r²SCAN": 4.6, "HSE06": 4.8}, "potential's_step_V": {"r²SCAN+rVV10": -0.791, "r²SCAN": -0.789, "PBEsol": -0.638, "LDA": -0.61, "HSE06": -0.794}, "gap_eV": {"r²SCAN+rVV10": 1.37, "r²SCAN": 1.453, "PBEsol": 0.842, "LDA": 0.803, "HSE06": 1.585}, "valence_and_conduction_edges_against_the_vacuum_above_eV": {"r²SCAN+rVV10": [-4.665, -3.295], "r²SCAN": [-4.726, -3.273], "PBEsol": [-4.38, -3.538], "LDA": [-4.511, -3.708], "HSE06": [-4.769, -3.185]}, "their_places": {"r²SCAN+rVV10": ["0.84 of the way from Γ to X", "0.84 of the way from Γ to Y"], "HSE06": ["0.84 of the way from Γ to X", "0.84 of the way from Γ to Y"]}}, "other_forms'_energies_on_that_lattice_meV_per_cell": {"with no polar shift": {"r²SCAN+rVV10": 5.52, "r²SCAN": 21.32, "PBEsol": 0.01, "LDA": 0.01, "HSE06": 6.29}, "with the shift turned along y": {"r²SCAN+rVV10": 4.4, "r²SCAN": 17.54}, "with the cell's two metals shifted opposite ways": {"r²SCAN+rVV10": "relaxes to the polar form", "r²SCAN": "relaxes to the polar form", "PBEsol": "relaxes to no shift", "LDA": "relaxes to no shift"}, "relaxed from a start with the two planes slid opposite ways, and the metals close together between the chalcogens": {"r²SCAN+rVV10": "relaxes to the polar form", "r²SCAN": "relaxes to the polar form", "PBEsol": "relaxes to no shift", "LDA": "relaxes to no shift"}}, "other_forms'_energies_on_their_own_lattices_meV_per_cell": {"with no polar shift": {"r²SCAN+rVV10": 2.95, "r²SCAN": 9.83, "PBEsol": 0.01, "LDA": 0.01}, "with the shift along the diagonal": {"r²SCAN+rVV10": 1.25, "r²SCAN": 4.48, "PBEsol": "relaxes to no shift", "LDA": "relaxes to no shift"}}, "reversal_with_the_lattice_held": {"barrier_meV_per_cell": {"r²SCAN+rVV10": 4.42, "r²SCAN": 17.54, "HSE06": 4.84}, "methods_agree_that_the_top_is_above_the_polar_form": "yes", "route": {"r²SCAN+rVV10": "By the form with the shift turned along y, which is its top to within 0.5 meV.", "r²SCAN": "By the form with the shift turned along y, which is its top to within 0.5 meV."}, "r²SCAN+rVV10_path": {"note": "The second half is the first one's image.", "distance_over_all_atoms_A": [0.0, 0.05, 0.11, 0.17, 0.22, 0.24], "energy_meV_per_cell": [0.0, 0.8, 2.7, 4.2, 4.4, 4.4], "polar_shift_A": [0.19, 0.15, 0.11, 0.05, 0.01, 0.0], "bonds_at_the_top_A": ["Pb: 1 Se at 2.75, 1 S at 2.93, 1 S at 2.94, 1 S at 3.10, 1 S at 3.11", "Sn: 1 S at 2.57, 1 Se at 2.92, 1 Se at 2.94, 1 Se at 3.07, 1 Se at 3.10"], "largest_force_left_at_the_top_eV_per_A": 0.008}}, "other_forms_in_larger_cells": {"search": "The learned potential PET-MAD relaxed 96 shaken starts in cells of 1×1, 2×1, 1×2, 3×1 and 2×2, on the polar form's lattice. r²SCAN+rVV10 then roughly relaxed its lowest other forms, which can lead back to one that is listed above.", "r²SCAN+rVV10": [{"cell": "2×2", "energy_over_the_polar_form_meV_per_cell": 6.0, "space_group_within_0.1_A": "Cmm2", "size_of_its_step_V": 0.78, "thickness_A": 2.82}, {"cell": "2×2", "energy_over_the_polar_form_meV_per_cell": 0.0, "space_group_within_0.1_A": "Pm", "size_of_its_step_V": 0.79, "thickness_A": 2.85}]}, "r²SCAN+rVV10_structure_relaxed_from_a_polar_start": {"cell_A": [[4.2832, 0.0, 0.0], [0.0, 4.2169, 0.0], [0.0, 0.0, 17.0]], "fractional_positions": {"Sn": "0.0625 0.0000 0.5837", "Pb": "0.5717 0.5000 0.4162", "Se": "0.5200 0.5000 0.5776", "S": "0.0276 0.0000 0.4323"}}, "notes_on_the_results": {"doubts": ["Quantum ESPRESSO wasn't run. It takes PBEsol's structures, and in PBEsol there is no stable polar form with a known path of reversal."]}, "run_times": ["r²SCAN+rVV10 relaxation in VASP, 11 runs (4 atoms): 230 to 1,870 s each on 8 vCPUs (AMD EPYC, Intel Xeon).", "r²SCAN+rVV10 single point and bands in VASP (4 atoms): 164 s on 16 vCPUs (AMD EPYC).", "r²SCAN+rVV10 relaxation in VASP, 2 runs (4 atoms): 772 to 1,047 s each on 16 vCPUs (AMD EPYC, Intel Xeon).", "r²SCAN+rVV10 elastic band in VASP (4 atoms): 1,153 s on 32 vCPUs (AMD EPYC).", "r²SCAN+rVV10 Berry phases in VASP (4 atoms): 507 s on 16 vCPUs (Intel Xeon).", "r²SCAN relaxation in VASP, 10 runs (4 atoms): 236 to 1,870 s each on 8 vCPUs (AMD EPYC, Intel Xeon).", "r²SCAN single point and bands in VASP (4 atoms): 164 s on 16 vCPUs (AMD EPYC).", "r²SCAN relaxation in VASP, 2 runs (4 atoms): 644 to 689 s each on 16 vCPUs (AMD EPYC).", "r²SCAN elastic band in VASP (4 atoms): 695 s on 32 vCPUs (AMD EPYC).", "r²SCAN Berry phases in VASP (4 atoms): 421 s on 16 vCPUs (AMD EPYC).", "PBEsol relaxation in VASP, 7 runs (4 atoms): 57 to 786 s each on 8 vCPUs (AMD EPYC, Intel Xeon).", "PBEsol single point and bands in VASP (4 atoms): 86 s on 16 vCPUs (AMD EPYC).", "PBEsol single point and bands with spin–orbit coupling in VASP (4 atoms): 232 s on 32 vCPUs (AMD EPYC).", "LDA relaxation in VASP, 7 runs (4 atoms): 36 to 983 s each on 8 vCPUs (AMD EPYC, Intel Xeon).", "LDA single point and bands in VASP (4 atoms): 64 s on 16 vCPUs (Intel Xeon).", "HSE06 single point in VASP, 4 runs (4 atoms): 965 to 2,035 s each on 32 vCPUs (AMD EPYC, Intel Xeon).", "r²SCAN+rVV10 single points with spin in VASP (4 atoms): 598 s on 16 vCPUs (AMD EPYC).", "r²SCAN+rVV10 single points with spin in VASP (4 atoms): 472 s on 8 vCPUs (Intel Xeon).", "HSE06 Berry phases in VASP (4 atoms): 1,388 s on 16 vCPUs (AMD EPYC).", "a search for other forms with the learned potential PET-MAD (16 atoms): 79 s on 16 vCPUs (AMD EPYC).", "r²SCAN+rVV10 relaxation in VASP, 2 runs (16 atoms): 878 to 1,885 s each on 32 vCPUs (AMD EPYC).", "r²SCAN+rVV10 single points in VASP (16 atoms): 248 s on 16 vCPUs (AMD EPYC)."]}